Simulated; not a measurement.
{"formula": "GaAl(PO4)2", "space_group": "C2", "property": "elastic stiffness", "method": {"name": "r²SCAN, from the stresses under strains of about 1% with the atoms relaxed, at 0 K", "program": "dft", "known_error": "In our tests of r²SCAN on semiconductors and insulators without moments, the bulk modulus was typically 6% from the measured one (167 crystals), and the shear modulus 4%, mostly too high (57)."}, "notes": ["The constants are the independent ones, in Voigt's notation, with x along a and y in the plane of a and b.", "The first three moduli are a polycrystal's, as Hill's means of Reuss's and Voigt's bounds, and they give the sound speeds and the Debye temperature. The hydrostatic bulk modulus is a single crystal's, in the limit of zero pressure. The minimum conductivity is Cahill's estimate of what vibrations alone would carry in the same solid fully disordered, at high temperature, and isn't the crystal's.", "An elastically stable crystal can still have unstable vibrations.", "The remaining notes are on the crystal's structure and ground state.", "The gap in r²SCAN is typically 20 to 30% too narrow, by our tests."], "values": {"bulk_modulus_GPa": 15.4, "shear_modulus_GPa": 27.4, "young_modulus_GPa": 51.6, "poisson_ratio": -0.06, "elastically_stable": true, "elastic_constants_GPa": {"C11": 40.7, "C12": 9.4, "C13": 1.1, "C22": 39.1, "C23": 0.8, "C33": 37.5, "C44": 48.1, "C55": 46.8, "C66": 21.5, "C15": 0.2, "C25": 1.2, "C35": -1.1, "C46": -0.2}, "density_g_per_cm3": 2.78, "hydrostatic_bulk_modulus_GPa": 15.3, "bulk_modulus_bounds_GPa": [15.3, 15.5], "shear_modulus_bounds_GPa": [24.4, 30.3], "universal_anisotropy_index": 1.2, "bulk_over_shear_modulus": 0.56, "young_moduli_along_x_y_z_GPa": [38.4, 36.9, 37.4], "linear_compressibilities_along_x_y_z_per_TPa": [19.2, 20.4, 25.7], "longitudinal_sound_speed_km_per_s": 4.32, "transverse_sound_speed_km_per_s": 3.14, "mean_sound_speed_km_per_s": 3.39, "debye_temperature_K": 416, "minimum_lattice_thermal_conductivity_W_per_m_K": 1.0}, "measured": ["Measured on Al0.5Ga0.5PO4 (alloy, C2221): bulk modulus 19 GPa (synchrotron X-ray diffraction in a diamond anvil cell)."], "structure": {"cell": {"a": 7.044, "b": 7.028, "c": 6.911, "beta": 90.53}, "sites": [["Ga", "2a", 0, 0, 0], ["Al", "2b", 0, 0.6208, 0.5], ["P", "4c", 0.1871, 0.3086, 0.7498], ["O", "4c", 0.0551, 0.1387, 0.7855], ["O", "4c", 0.0682, 0.4833, 0.6981], ["O", "4c", 0.1836, 0.7655, 0.421], ["O", "4c", 0.1991, 0.8452, 0.0634]], "relaxed_in": "r²SCAN", "starting_structure": "a calculated one from the Materials Project"}, "ground_state": {"method": "r²SCAN", "program": "dft", "energy_above_hull_meV_per_atom": 8, "magnetic_order": "none"}, "run_times": {"this_property": ["r²SCAN relaxation in a fixed cell for the elastic constants, 9 runs (12 atoms, 96 k-points): from 8 s (2 steps) to 35 s (7 steps) on 16 vCPUs (AMD EPYC), summing to 2.8 min."]}}